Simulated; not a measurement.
{"formula": "Y2MgPdO6", "space_group": "P2_1/c", "property": "refractive index and optical absorption", "method": {"name": "r²SCAN by independent particles, moved to HSE06's gap, without excitons, local fields, phonons or spin–orbit coupling", "program": "dft", "known_error": "In our tests on 54 crystals with direct gaps over 1.2 eV, it missed the refractive index measured below the gap by 3% on average, while Abbe numbers were about a quarter too high, and absorption near the edge was often only half the measured."}, "notes": ["If this gap lies between the filled and the empty d levels of Pd, excitations within that shell can absorb light far below it.", "The onsets share the error of HSE06's gap. We have no test on such crystals, and in our tests on nine compounds of Pd, Pt or Ir without moments, none an oxide, fluoride or chloride, HSE06 missed the measured gap by 0.3 eV on average, either way.", "Coordinates of k are in the reciprocal axes of the conventional cell.", "The remaining notes are on the crystal's structure and ground state.", "In our tests on compounds of Rh, Ir, Pd, Pt or Au with oxygen or a halogen, the gap in r²SCAN was typically 30 to 50% narrower than HSE06's, which may itself be too wide."], "values": {"refractive_index_at_long_wavelengths": 2.22, "electronic_permittivity": 4.95, "refractive_index_at_589_nm": 2.32, "refractive_index_at_589_nm_by_polarisation": {"at 54° from c": 2.29, "at 19° from a": 2.31, "along b": 2.34}, "birefringence_at_long_wavelengths": 0.042, "birefringence_at_589_nm": 0.046, "abbe_number": 17, "onset_of_direct_absorption_at_1_per_μm_eV": 3.63, "onset_above_band_gap_eV": 0.15, "onset_of_direct_absorption_at_10_per_μm_eV": 3.93, "direct_absorption_at_589_nm_per_μm": 0, "efficiency_of_an_ideal_solar_cell_0.5_μm_thick_by_direct_absorption_percent": 0.9}, "structure": {"cell": {"a": 5.297, "b": 5.638, "c": 9.262, "beta": 124.62}, "sites": [["Y", "4e", 0.2697, 0.0723, 0.7491], ["Mg", "2a", 0, 0, 0], ["Pd", "2d", 0.5, 0, 0.5], ["O", "4e", 0.1364, 0.044, 0.2532], ["O", "4e", 0.2502, 0.6927, 0.0576], ["O", "4e", 0.3743, 0.1991, 0.06]], "relaxed_in": "r²SCAN", "starting_structure": "a calculated one from the Alexandria database"}, "ground_state": {"method": "r²SCAN", "program": "dft", "energy_above_hull_meV_per_atom": 10, "magnetic_order": "none"}, "notes_on_the_results": {"notes": ["Every transition is moved up by 1.34 eV, which makes the least direct gap 3.48 eV, as in HSE06. That is also its band gap.", "The transition across r²SCAN's least direct gap, at the zone-boundary point k = (0.5, 0.5, −0.5), is forbidden or nearly so: its Kane energy 2|p|²/m is under 0.01 eV. The first transition at that point whose mean Kane energy is 1 eV or more lies 1.67 eV higher.", "Some polarisation reaches 1 per μm at 3.58 eV, and at 3.76 eV all of them do, a spread of 0.18 eV. The first polarisation lies at 18° from c and the last at 9° from a, 83° apart.", "Up to 10 eV, the mean ε₂, smoothed, has peaks of 8.0 at 5.1 eV and 4.0 at 7.3 eV."]}, "run_times": {"this_property": ["HSE06 single point with band energies (20 atoms, 54 k-points, bands at 7 k-points): 38 s on 16 vCPUs (AMD EPYC).", "r²SCAN single point with independent-particle optics, 2 runs (20 atoms, 72 k-points): 26 s (1 k-point for the optics, 58 empty bands) and 7.3 min (83 empty bands) on 4 vCPUs (AMD EPYC).", "Together these used 41 vCPU-minutes."]}}